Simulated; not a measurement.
{"formula": "ZrTiMn11", "space_group": "Cm", "property": "relaxed structure and formation energy", "method": {"name": "r²SCAN", "program": "dft", "known_error": "On magnetic metals in our tests, it missed measured formation enthalpies by 0.08 eV per atom and volumes by 2% on average. Its competing phases and elements may have used any of our builds. Put on one zero, their energies agreed within 0.13 meV per atom in nine of ten, but about one magnetic run in fifty ended in another state."}, "notes": ["A learned potential took the relaxation's first steps, and DFT finished it. No distortion of lower symmetry was looked for, except any that an order of spins or orbitals brings, so the crystal may be unstable against one.", "The hull is built from a list of measured and predicted phases of these elements, in the same method. Most of those were relaxed by a learned potential and then loosely by DFT, which in a few left the potential's cell as it was.", "In our tests the cohesive energies of 22 transition metals missed by 0.4 eV per atom on average, and a compound carries its elements' errors in proportion.", "The states at the Fermi level are averaged over about 0.1 eV.", "A label such as Mn1 counts that element's sites, in the structure's order.", "Our list of phases has no other structure of this formula, so none was compared.", "A non-collinear magnetic order, of which none was calculated, may be lower.", "r²SCAN can give a metal moments that are too large, or that the real one lacks, and can choose the wrong order.", "r²SCAN's large moments on Mn made several metals' volumes over 5% too large in our tests."], "caution": "Some of these results are doubtful; see the notes after them.", "values": {"formation_energy_eV_per_atom": 0.006, "energy_above_hull_meV_per_atom": 72, "cohesive_energy_eV_per_atom": 3.52, "band_gap_eV": 0.0, "states_at_fermi_level_per_eV_per_atom": 0.47, "unenhanced_sommerfeld_coefficient_mJ_per_K2_per_mol_of_atoms": 1.1, "density_g_per_cm3": 6.24, "volume_Å3_per_atom": 15.23, "magnetic_order": "antiferromagnetic", "kind_of_order_is_decided_in_this_method": false, "net_moment_μB_per_formula_unit": 0.0, "dimensions_of_bonding": 3, "is_polar": true, "nearest_neighbours_Å": {"Mn–Mn": 2.47, "Ti–Mn": 2.53, "Zr–Mn": 2.99}, "neighbours": {"Zr": "17 Mn at 2.99 to 3.49 Å and 1 Ti at 3.11 Å", "Ti": "13 Mn at 2.53 to 3.22 Å and 1 Zr at 3.11 Å", "Mn1": "8 Mn at 2.52 to 2.79 Å, 2 Ti at 2.86 and 2.87 Å and 2 Zr at 3.02 and 3.08 Å [distorted icosahedron]", "Mn2": "1 Ti at 2.53 Å, 10 Mn at 2.62 to 3.09 Å and 1 Zr at 3.17 Å", "Mn3": "10 Mn at 2.48 to 2.86 Å and 2 Zr at 3.20 and 3.42 Å", "Mn4": "9 Mn at 2.47 to 2.80 Å, 1 Ti at 2.88 Å and 2 Zr at 3.30 and 3.49 Å [distorted icosahedron]", "Mn5": "9 Mn at 2.50 to 2.75 Å, 1 Ti at 2.69 Å and 1 Zr at 3.15 Å", "Mn6": "10 Mn at 2.60 to 2.91 Å, 2 Ti at 2.87 and 3.22 Å and 1 Zr at 3.14 Å", "Mn7": "9 Mn at 2.47 to 3.09 Å, 1 Ti at 2.91 Å and 2 Zr at 2.99 and 3.19 Å"}, "lowest_mixture_of_other_formulas": [{"formula": "Mn", "share_of_atoms": 0.538}, {"formula": "ZrTiMn4", "space_group": "C2/m", "share_of_atoms": 0.462, "formation_energy_eV_per_atom": -0.143, "structure_is_from": "the Materials Project"}], "energy_above_that_mixture_meV_per_atom": 72}, "structure": {"cell": {"a": 10.101, "b": 8.964, "c": 5.024, "beta": 119.51}, "sites": [["Zr", "2a", 0, 0, 0], ["Ti", "2a", 0.3535, 0, 0.3569], ["Mn", "2a", 0.1972, 0, 0.7028], ["Mn", "2a", 0.6399, 0, 0.6924], ["Mn", "2a", 0.7551, 0, 0.2871], ["Mn", "4b", 0.223, 0.2569, 0.4838], ["Mn", "4b", 0.2272, 0.2386, 0.9921], ["Mn", "4b", 0.4727, 0.1516, 0.9331], ["Mn", "4b", 0.4763, 0.3013, 0.4516]], "relaxed_in": "r²SCAN", "before_relaxation": {"source": "a calculated one, made by putting other elements into a structure from the Materials Project or the Crystallography Open Database and relaxing it with the learned potential PET-OMat", "space_group": "Imm2", "cell": {"a": 4.616, "b": 8.432, "c": 8.121}, "sites": [["Zr", "2a", 0, 0, 0], ["Ti", "2a", 0, 0, 0.3651], ["Mn", "2a", 0, 0, 0.6606], ["Mn", "2b", 0, 0.5, 0.2911], ["Mn", "2b", 0, 0.5, 0.6952], ["Mn", "4d", 0, 0.2727, 0.505], ["Mn", "4d", 0, 0.3661, 0.0005], ["Mn", "8e", 0.2479, 0.2435, 0.7524]]}}, "notes_on_the_results": {"notes": ["The crystal's relaxation began in space group Imm2 with 13 atoms in the primitive cell, and didn't keep that symmetry.", "The formation energy is relative to ω-Zr (lower in r²SCAN than its usual form), ω-Ti (lower in r²SCAN than its usual form) and antiferromagnetic δ-Mn (lower in r²SCAN than its usual form).", "The magnetic order is undecided, since the lowest states are too close to rank with confidence."]}, "run_times": {"relaxation_and_ground_state": ["The learned potential PET-OMat, first guess at the structure, which DFT may not use (13 atoms): 8 s on 4 vCPUs (AMD EPYC).", "r²SCAN single point (13 atoms, 75 k-points, spin-polarised): 8.2 min on 4 vCPUs (AMD EPYC).", "r²SCAN single point, 2 runs (13 atoms, spin-polarised, light settings): 46 s (256 k-points) and 4.5 min (320 k-points) on 16 vCPUs (AMD EPYC).", "r²SCAN relaxation, 13 runs (spin-polarised): from 31 s (13 atoms, 180 k-points, 4 steps) to 2.2 min (13 atoms, 180 k-points, 8 steps) on 16 vCPUs (AMD EPYC), summing to 16 min.", "r²SCAN single point, 111 runs (spin-polarised): from 11 s (13 atoms, 256 k-points, light settings) to 90 s (26 atoms, 128 k-points, light settings) on 16 vCPUs (AMD EPYC), summing to 57 min.", "r²SCAN single point with band energies (26 atoms, 224 k-points, bands at 182 k-points, spin-polarised): 3.9 min on 16 vCPUs (AMD EPYC).", "Together these used 23 vCPU-hours."]}}